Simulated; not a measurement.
{"fragment": "Al(N(CH3)2)", "formula": "AlC2H6N", "covered_by": "Cl*, 4 in the cell, or 4.0 a nm²", "face": "RhAl(110)", "about": "Part of a network of reactions for the thermal atomic layer deposition of RhAl on itself. The slab was cut from the crystal at rev-vdW-DF2's lattice (a = 2.990 Å), and is 6.4 Å thick, with its lowest 50% of atoms held and Al and Rh outermost. In rev-vdW-DF2 it had the lowest surface energy of 8 endings of 5 low-index faces that aren't polar, each in its smallest cell, at chemical potentials midway between those of the film's equilibria with its two neighbouring solids. In rev-vdW-DF2's tests of this slab with Cl, CO and an adatom, a finer k-mesh than the energies' moved an energy of adsorption by up to 0.04 eV (2.3%), a wider cell (where the site was the same) by 0.009 eV (0.5%), and more held layers by 0.06 eV (3.7%), where the percentages are of those energies' mean size.", "method": "Plane-wave PAW DFT in our DFT code. rev-vdW-DF2 made the structures and vibrations, from starts that learned potentials proposed, and r²SCAN+rVV10, optB88-vdW and RPBE are single points on those structures. optB88-vdW is close kin to rev-vdW-DF2, so their agreement shows little. RPBE has no dispersion, so it binds large fragments too weakly, to the slab and to each other. A star marks what is adsorbed. Energies are electronic, with no zero-point energy unless they say so. PET-MAD ran with D3 dispersion. The slab is Al32Rh32, with its lowest 32 atoms held, in a cell of 1.01 nm² by 25 Å, with a dipole correction. Its k-mesh is 2×2 shifted for structures and 3×3 for energies, which are extrapolated from a Gaussian smearing of 0.2 eV. Each energy had a search for lower electronic states. rev-vdW-DF2's also tested for a magnet, and the other methods have spin only where it found one. In a bond or a structure the slab's atoms are marked (s) and the layer's (l), and z is from the slab's highest atom under the layer alone. Atoms count as bonded within 1.22 times the sum of their covalent radii plus 0.1 Å, and hollows of different stacking aren't told apart. Wavenumbers are with the slab held still, so by the reduced mass the stretch of a bond to one of its atoms is too low, by up to about half where that atom is much the lighter. The layer is held still too, so the stretch of a heavy atom's bond to one of its light atoms can be several times too low. The layer's copies are spectators, and whatever the equation names is added to them. Every structure has that same count, which stay whole on the slab but are arranged anew, and its energy is taken against the layer alone, as its own search arranged it, which needn't be the lowest way. What is added can squeeze the spectators into the rest of a small cell, which can cost more than on a wide face at this coverage. Only a metal atom that is added, bare or in a complex, may bond to spectators, and not if one of its ligands is their like. Any other bond to one counts as another species, and so as another step. Whether such a layer would form, or last at a process's temperature, isn't tested here.", "the_layer_alone_in_rev-vdW-DF2": {"copies_by_their_bonds": {"Cl to 1 Al and 2 Rh": 4}}, "known_errors": ["Against 9 binding energies of H, O and small molecules on Ru, Rh and Ir, derived from measurements, the mean absolute error was 0.33 eV (29% of the mean size) in rev-vdW-DF2, 0.49 (43%) in r²SCAN+rVV10, 0.33 (29%) in optB88-vdW and 0.29 (25%) in RPBE. In rev-vdW-DF2, all of them were too strong. RPBE's error is mostly that of NH₃ and two alkanes, which it binds too weakly or not at all. In rev-vdW-DF2, 7 differences between them of over 0.2 eV (0.61 on average) were 25% off, and 100% had the right sign. So rev-vdW-DF2 missed our pass mark (0.2 eV and 25%, with differences under 50% off and 85% right in sign). Trends between faces are barely tested. No measured case had a halogen, a precursor or a large ligand, or was on Mo or a compound.", "In all 26 whole reactions that were checked against tabulated enthalpies (of metal halides, carbonyls and RuO₄), all four methods put the way from the gaseous precursor to the film too far uphill, by a mean 1.6 to 1.9 eV a molecule (47% to 57% of the mean size). Their spread doesn't show this error, and how it's shared among the steps is unknown.", "That check is of clean faces. Among spectators only two values were checked, water's binding among O on Ru and CO's barrier to burning among O on Rh (with 0.44 of a layer, against the measured 0.5), and the mean absolute error was 0.18 eV (20% of the mean size) in rev-vdW-DF2, 0.33 (37%) in r²SCAN+rVV10, 0.18 (21%) in optB88-vdW and 0.27 (30%) in RPBE. These are too few for a pass.", "A lower arrangement may exist. A fragment that is no step's reactant has seldom had such a start.", "Of 161 random states and tops on covered faces, a search twice as long from another seed found one lower by over 0.1 eV for 29 (18%), by 1.12 eV at most, and only a higher one for 25. It found one for 1 of the 2 that had none.", "In 14 random cases with no spin in the narrower cells, VASP's r²SCAN+rVV10 gave the saddles' heights over their two ends within 0.008 eV of this program's on average (1.0% of their mean size), and 0.04 eV at worst."], "search": "The learned potential PET-MAD relaxed 72 starts, and then 32 changes to the lowest. Some were set aside, as a spectator rose out of contact with the slab (1 start). Another learned potential relaxed the lowest again. DFT relaxed 4 of the proposed structures.", "reaction": "Al(solid) + 2 CH4(g) + NH3(g) → Al(N(CH3)2)* + 2.5 H2(g)", "its_energy_eV": {"covered": {"rev-vdW-DF2": -0.02, "r²SCAN+rVV10": 0.23, "optB88-vdW": -0.24, "RPBE": 0.9, "range": "1.14 eV, 328% of their mean size (0.47 eV without RPBE)", "signs": "differ"}, "clean": {"rev-vdW-DF2": -0.05, "r²SCAN+rVV10": 0.07, "optB88-vdW": -0.2, "RPBE": 0.76}}, "rise_from_the_clean_face_eV": {"rev-vdW-DF2": 0.03, "r²SCAN+rVV10": 0.16, "optB88-vdW": -0.04, "RPBE": 0.14, "range": "0.20 eV, of values near zero (0.20 eV without RPBE)", "signs": "differ"}, "in_rev-vdW-DF2": {"bonded": "Al to 2 Al and 2 Rh; Al to a spectator's Cl", "bonded_on_the_clean_face": "Al to 2 Al and 2 Rh", "bonds_to_the_slab_Å": {"Al1–Rh(s)": [2.56, 2.56], "Al1–Al(s)": [2.86, 3.02]}, "own_bonds_Å": {"Al1–N6": 1.8, "C2–N6": 1.45, "N6–C7": 1.45}, "bader_charge_e": 1.29, "bader_charges_e": {"Al1": 1.98, "C2": 0.35, "N6": -1.38, "C7": 0.35}, "work_function_eV": {"the_layer_alone": 5.12, "with_it": 4.83}, "wavenumbers_cm-1": "33 42 93 107 166 174 206 217 287 337 391 618 963 1045 1067 1112 1144 1241 1392 1394 1417 1431 1441 1462 2861 2875 2901 2910 2932 3028", "to_the_nearest_spectators_Å": ["Al1–Cl(l) 2.26", "Al1–Cl(l) 4.58", "Al1–Cl(l) 4.59"], "structure_Å": "Al1 0.00 0.00 2.02; C2 1.99 -1.41 3.52; H3 2.84 -0.92 4.03; H4 2.32 -1.66 2.50; H5 1.80 -2.37 4.04; N6 0.81 -0.57 3.53; C7 0.38 -0.26 4.88; H8 -0.51 0.38 4.89; H9 1.18 0.26 5.44; H10 0.15 -1.18 5.44; Al(s) -1.74 1.23 0.11; Al(s) 1.82 -1.28 -0.02; Rh(s) -0.76 -1.20 -0.11; Rh(s) 0.89 1.12 -0.11; Cl(l) -1.76 1.25 2.68; Cl(l) -4.53 -0.68 1.89; Cl(l) -0.86 4.50 1.89"}, "run_times": ["a search for a fragment's layers with the learned potential PET-MAD (80 atoms): 2,173 s on 16 vCPUs (AMD EPYC).", "anneals by molecular dynamics, and relaxations with a learned potential, and not DFT (68 atoms): 109 s on one shared H100.", "relaxations with a learned potential, and not DFT, 2 runs (68 to 78 atoms): 1 s each on one shared H100.", "rev-vdW-DF2 relaxation of a slab in our DFT code, 8 runs (68 to 78 atoms): 37 to 207 s each on 16 vCPUs (AMD EPYC, Intel Xeon).", "rev-vdW-DF2 single point on a slab in our DFT code, with a search for lower electronic states, 4 runs (68 to 78 atoms): 18 to 405 s each on 16 vCPUs (AMD EPYC, Intel Xeon).", "a search for a fragment's poses with the learned potential PET-MAD (74 atoms): 496 s on 16 vCPUs (Intel Xeon).", "a search for a fragment's poses among spectators with the learned potential PET-MAD (78 atoms): 484 s on 16 vCPUs (Intel Xeon).", "r²SCAN+rVV10 single point on a slab in our DFT code, with a search for lower electronic states, 2 runs (68 to 78 atoms): 122 to 361 s each on 16 vCPUs (AMD EPYC, Intel Xeon).", "optB88-vdW single point on a slab in our DFT code, with a search for lower electronic states, 2 runs (68 to 78 atoms): 30 to 39 s each on 16 vCPUs (AMD EPYC).", "RPBE single point on a slab in our DFT code, with a search for lower electronic states, 2 runs (68 to 78 atoms): 28 to 34 s each on 16 vCPUs (AMD EPYC).", "rev-vdW-DF2 force constants of an adsorbate by finite differences in our DFT code, 2 runs (78 atoms): 382 to 415 s each on 16 vCPUs (AMD EPYC, Intel Xeon)."]}